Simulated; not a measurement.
{"formula": "Rb2MnCl6", "space_group": "Fm-3m", "property": "magnetocrystalline anisotropy and orbital moments", "method": {"name": "r²SCAN with spin–orbit coupling, in the projected form, by second variation", "program": "dft", "known_error": "On insulators with first-row d³ or high-spin d⁵ ions in our tests, it missed the measured anisotropy by up to 0.35 meV per magnetic atom. On eight of those in the DFT code, second variation missed by up to 0.13 meV, which was half of that crystal's measured value, and gave the wrong sign for one with a tiny anisotropy. r²SCAN has no unique form for spins that can tilt. On 60 random magnets with small cells, in the DFT code but with older PAW data and coarser k-meshes, the spin–orbit part in its multicollinear form, which we trust less, differed from the projected form's by a median of 21%, and had the other sign for 6. In the projected form, second variation came within 10% of self-consistent runs for 56 of the 58 of those that had both."}, "notes": ["Spin–orbit coupling is added to the collinear state by second variation. In r²SCAN the spin moments within atomic spheres are Mn ±2.93 μB. This calculation leaves out the U, so its moments and gap differ from the ground state's. Without spin–orbit coupling, and on a rough k-mesh, the gap is about 1.4 eV.", "The anisotropy is for 0 K, and includes the dipolar energy.", "The remaining notes are on the crystal's structure and ground state.", "In our tests on five chlorides and bromides, the gap in r²SCAN with a U was up to 1.5 eV too narrow.", "r²SCAN+U+rVV10 can choose the wrong magnetic order, or give one to a crystal that really has none."], "caution": "Some of these results are doubtful; see the notes after them.", "structure": {"cell": {"a": 9.758}, "sites": [["Rb", "8c", 0.25, 0.25, 0.25], ["Mn", "4a", 0, 0, 0], ["Cl", "24e", 0.235, 0, 0]], "relaxed_in": "r²SCAN+U+rVV10 (U = 1.7 eV on Mn)", "starting_structure": "a measured one from the Crystallography Open Database"}, "values": {"anisotropy_constant_MJ_per_m3": -0.0069, "anisotropy_energy_meV_per_magnetic_atom": -0.01, "easy_plane_at_right_angles_to": "c", "direction_is_clear_of_the_known_error": false}, "ground_state": {"method": "r²SCAN+U+rVV10", "program": "dft", "energy_above_hull_meV_per_atom": 0, "magnetic_order": "antiferromagnetic"}, "notes_on_the_results": {"notes": ["In the calculated order, spins are opposed in 2/3 of the Mn–Mn pairs at 6.90 Å and in none at 9.76 Å. The real crystal's pattern can be another.", "The spins come out lying in the plane at right angles to c. Along c they cost 0.0100 meV per magnetic atom more, so K = −0.0069 MJ/m³. K is less than semilocal functionals usually miss by in an insulator, so which direction is easier isn't settled. The order has less symmetry than the crystal, and this is for the domain whose spins are reversed by the shortest step along [011] and kept by that along [110].", "In meV per magnetic atom, the energy along a less that along c is made of −0.0033 from spin–orbit coupling in second variation and −0.0066 from the dipolar fields between the atoms (without a sample's shape). Half the change in each element's spin–orbit energy is Rb +0.0003, Mn +0.0010, Cl −0.0046. That splits what two elements cause together equally between them, and would add up to the first part if second order were exact.", "Orbital moments projected on orthogonalised (Löwdin) atomic orbitals are all under 0.002 μB.", "The dipolar part is summed over the spin density of the run without spin–orbit coupling. It leaves out each atom's field on itself, taking an atom to be all the points that lie nearest to it.", "In its projected form, r²SCAN sees the spin density only along the direction that is being tested, so a tilt of the spins away from that direction has no exchange field.", "The finest k-mesh has 256 points, with a smearing of 0.05 eV. The directions are compared by their free energies at that smearing. The PAW data and the cutoff, of 528 eV, are the defaults of the DFT code."]}, "run_times": {"this_property": ["r²SCAN single point (18 atoms, 32 k-points, spin-polarised): 16 s on 4 vCPUs (Intel Xeon).", "NumPy and SciPy, dipolar sum over the spin density: 16 s on 4 vCPUs (Intel Xeon).", "r²SCAN single point with force-theorem magnetic anisotropy, continued from the converged state, 2 runs (18 atoms, 32 k-points, spin-polarised): 80 s and 2.9 min (256-point k-mesh for the non-self-consistent bands) on 4 vCPUs (Intel Xeon).", "Together these used 19 vCPU-minutes."]}}